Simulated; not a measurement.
{"formula": "AgScO2", "space_group": "R-3m", "property": "point defect", "of": {"defect": "O vacancy"}, "method": {"name": "DD-RSH-CAM supercell at one k-point, with the atoms held where r²SCAN left them after a search in PBEsol, and corrected for its size", "program": "VASP 6.6.1, with our DFT code for the band gap and the permittivities, and pydefect 0.10.1 for the correction", "known_error": "Seven anion vacancies' levels were 0.2 eV from measured ones on average."}, "notes": ["Charges from +2 to 0 were calculated, in a supercell of 64 atoms whose images lie 9.7 Å apart. There, at one mean-value k-point, away from Γ, VASP relaxed six defect structures with PBEsol, and then, with r²SCAN, the best at each charge that the defect held. A relaxation stops, often at its first step in the second functional, once it is predicted to gain under 4 meV more in the first or 8 meV in the second, and that gain is counted. One that runs out of steps may have up to 50 meV left. The size correction (after Kumagai and Oba) uses a static permittivity of 8.4 to 14.1 by axis.", "In our tests on nine oxides of Zn, Cd or main-group metals, DD-RSH-CAM's gap was always wider than the measured one, by 0.7 eV on average. So this gap may be too wide, and levels may lie nearer one edge or both than is given.", "The remaining notes are on the crystal's structure and ground state.", "r²SCAN puts Cu's and Ag's filled d levels too high, so such a compound's gap is typically 0.8 to 1.5 eV too narrow, and can close."], "caution": "Some of these results are doubtful; see the notes after them.", "values": {"host_band_gap_eV": 4.24, "stable_charges": [2, 1, 0], "further_charges_may_be_stable": true, "transition_levels": [{"charges": "+2/+1", "above_valence_band_eV": 1.48, "below_conduction_band_eV": 2.76}, {"charges": "+1/0", "above_valence_band_eV": 2.26, "below_conduction_band_eV": 1.98}]}, "structure": {"cell": {"a": 3.204, "c": 18.604}, "sites": [["Ag", "3a", 0, 0, 0], ["Sc", "3b", 0, 0, 0.5], ["O", "6c", 0, 0, 0.1116]], "relaxed_in": "r²SCAN", "starting_structure": "a calculated one from the Materials Project"}, "ground_state": {"method": "r²SCAN", "program": "our DFT code", "energy_above_hull_meV_per_atom": 0, "magnetic_order": "none"}, "notes_on_the_results": {"notes": ["VASP then ran DD-RSH-CAM on three of the defect's structures and on the perfect cell, with the atoms held. Those are the states that were stable in r²SCAN or might become so, and the hybrid hasn't tested any other charge. The valence-band top is the perfect cell's highest level, moved by r²SCAN's step from its k-point to the true top, and the gap of 4.2 eV is DD-RSH-CAM's by our DFT code. DD-RSH-CAM's share of exact exchange falls from 100% at short range to 19% at long range, which is the inverse of the crystal's electronic permittivity, and is half way between at 0.3 Å.", "As the Fermi level rises through the gap, the defect's charge goes from +2 to +1, then 0. (+2/+1) lies 1.48 eV above the valence-band top and 2.76 eV below the conduction-band bottom. (+1/0) lies 2.26 eV above the valence-band top and 1.98 eV below the conduction-band bottom. No negative state was found to be stable in the gap.", "Counting from the valence-band top, the study from r²SCAN's energies, in HSE06's gap of 3.5 eV, has (+2/+1) at 1.05 eV; (+1/0) at 1.68 eV. That puts (+2/+1) 2.46 eV and (+1/0) 1.84 eV below HSE06's conduction-band bottom.", "At a charge of +2, its nearest Ag (at first 2.08 Å away) moves about 0.1 Å inwards, and its 3 nearest Sc (at first 2.11 Å away) move about 0.25 Å outwards. At a charge of +1, with one unpaired electron and 35% of the atoms' spin on one Ag, its nearest Ag (at first 2.08 Å away) moves about 0.25 Å inwards, and its 3 nearest Sc (at first 2.11 Å away) move about 0.15 Å outwards. At a charge of 0, its nearest Ag (at first 2.08 Å away) moves about 0.5 Å inwards, and its 3 nearest Sc (at first 2.11 Å away) move about 0.1 Å outwards.", "No run was made at a negative charge, since the search stops where PBEsol shows no level of the defect's own for more electrons, so such a state isn't ruled out."]}, "run_times": {"this_property": ["Our DFT code, r²SCAN DFPT permittivity and Born charges with their ground state (4 atoms, 196 k-points, further k-points of its own for the field's response): 12 s on 4 vCPUs (AMD EPYC).", "Our DFT code, RPA@r²SCAN dielectric matrix at one q-point with its ground state (4 atoms, 16 k-points, 495 empty bands, 150 eV screening cutoff): 4 s on 4 vCPUs (AMD EPYC).", "Our DFT code, DD-RSH-CAM single point (4 atoms, 196 k-points): 16 s on 16 vCPUs (AMD EPYC).", "Our DFT code, DD-RSH-CAM's screened stand-in single point with band energies, 2 runs (4 atoms, 196 k-points): 18 s (bands at 1 k-point) and 23 s (bands at 2 k-points) on 16 vCPUs (AMD EPYC).", "Our DFT code, r²SCAN single point (4 atoms, 196 k-points): 5 s on 4 vCPUs (AMD EPYC).", "Our DFT code, HSE06 single point with band energies, 2 runs (4 atoms, 196 k-points): 13 s (bands at 1 k-point) and 21 s (bands at 2 k-points) on 16 vCPUs (AMD EPYC).", "Our DFT code, r²SCAN single point with band energies (4 atoms, 432 k-points, bands at 4 k-points): 6 s on 4 vCPUs (AMD EPYC).", "Our DFT code, r²SCAN DFPT Γ-point phonons, permittivity and Born charges with their ground state (4 atoms, 196 k-points, further k-points of its own for the field's response): 20 s on 4 vCPUs (AMD EPYC).", "pydefect, finite-size charge corrections, 8 runs: 2 to 3 s each on 4 vCPUs, summing to 23 s.", "Its runs, timed or not, include those on the perfect crystal, and the semilocal search for the defect's structures."]}}